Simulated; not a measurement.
{"formula": "Ta2PtSe2S4", "space_group": "C2/m", "property": "relaxed structure and formation energy", "method": {"name": "r²SCAN+rVV10", "program": "dft", "known_error": "On layered crystals in our tests, it missed measured formation enthalpies by 0.08 eV per atom and volumes by 1.9% on average. Its competing phases and elements may have used any of our builds. Put on one zero, their energies agreed within 0.13 meV per atom in nine of ten, but about one magnetic run in fifty ended in another state."}, "notes": ["A learned potential took the relaxation's first steps, and DFT finished it. No distortion of lower symmetry was looked for, except any that an order of spins or orbitals brings, so the crystal may be unstable against one.", "The values with spin–orbit coupling rest on a further run, with no atom moved. All the others leave it out.", "The hull is built from a list of measured and predicted phases of these elements, in the same method. Most of those were relaxed by a learned potential and then loosely by DFT, which in a few left the potential's cell as it was.", "In our tests the cohesive energies of 22 transition metals missed by 0.4 eV per atom on average, and a compound carries its elements' errors in proportion.", "The states at the Fermi level are averaged over about 0.1 eV.", "A label such as S1 counts that element's sites, in the structure's order.", "The formation energy is relative to fcc Pt, bcc Ta, trigonal Se and orthorhombic S₈.", "Our list of phases has no other structure of this formula, so none was compared."], "values": {"formation_energy_eV_per_atom": -0.917, "energy_above_hull_meV_per_atom": 36, "cohesive_energy_eV_per_atom": 5.42, "band_gap_eV": 0.0, "states_at_fermi_level_per_eV_per_atom": 0.12, "unenhanced_sommerfeld_coefficient_mJ_per_K2_per_mol_of_atoms": 0.28, "density_g_per_cm3": 7.64, "volume_Å3_per_atom": 20.36, "magnetic_order": "none", "formation_energy_with_spin_orbit_eV_per_atom": -0.908, "band_gap_with_spin_orbit_eV": 0.0, "states_at_fermi_level_with_spin_orbit_per_eV_per_atom": 0.12, "dimensions_of_bonding": 2, "is_polar": false, "nearest_neighbours_Å": {"Pt–S": 2.33, "Ta–S": 2.48, "Ta–Se": 2.62}, "neighbours": {"Pt": "4 S (2 at 2.33 and 2 at 2.34 Å) and 4 Ta at 3.20 Å [PtS₄ square, angles 84 to 96°]", "Ta": "4 S (2 at 2.48 and 2 at 2.49 Å), 3 Se (2 at 2.62 and 1 at 2.74 Å) and 2 Pt at 3.20 Å", "Se": "3 Ta (2 at 2.62 and 1 at 2.74 Å)", "S1": "1 Pt at 2.34 Å and 2 Ta at 2.49 Å", "S2": "1 Pt at 2.33 Å and 2 Ta at 2.48 Å"}, "shortest_distances_of_other_pairs_Å": {"Pt–Pt": 3.3, "Ta–Ta": 3.3}, "lowest_mixture_of_other_formulas": [{"formula": "TaS2", "space_group": "P6_3/mmc", "share_of_atoms": 0.667, "formation_energy_eV_per_atom": -1.209, "structure_is_from": "the Materials Project"}, {"formula": "PtSe2", "space_group": "P-3m1", "share_of_atoms": 0.333, "formation_energy_eV_per_atom": -0.443, "structure_is_from": "the Materials Project"}], "energy_above_that_mixture_meV_per_atom": 36}, "structure": {"cell": {"a": 12.172, "b": 3.299, "c": 10.117, "beta": 115.53}, "sites": [["Pt", "2a", 0, 0, 0], ["Ta", "4i", 0.3237, 0, 0.7162], ["Se", "4i", 0.3441, 0, 0.4571], ["S", "4i", 0.0108, 0, 0.2369], ["S", "4i", 0.2122, 0, 0.124]], "relaxed_in": "r²SCAN+rVV10", "before_relaxation": {"source": "a calculated one from the Open Quantum Materials Database", "space_group": "C2/m", "cell": {"a": 13.287, "b": 3.309, "c": 10.661, "beta": 119.99}, "sites": [["Pt", "2a", 0, 0, 0], ["Ta", "4i", 0.3259, 0, 0.7153], ["Se", "4i", 0.3385, 0, 0.4647], ["S", "4i", 0.0171, 0, 0.2311], ["S", "4i", 0.2044, 0, 0.1325]]}}, "notes_on_the_results": {"notes": ["Through its 4 S, Pt shares edges with 4 Ta. Through its 3 Se and 4 S, Ta shares faces with 2 Ta, and edges with 2 Pt and 2 Ta.", "The strongest bonds, judged by their lengths, form layers, and the shortest contact between those is S–S at 3.44 Å.", "No lower state came from starting with parallel spins.", "It has no gap, as the valence and conduction bands overlap, by at least 0.64 eV.", "With spin–orbit coupling it has no gap, as the valence and conduction bands overlap by at least 0.66 eV. Without it there is none, as they overlap by at least 0.64 eV. The two overlaps come from different k-points, so a change in them needn't all be the coupling's."]}, "run_times": {"relaxation_and_ground_state": ["The learned potential PET-MAD, first guess at the structure, which DFT may not use (9 atoms): 24 s on 4 vCPUs (AMD EPYC).", "r²SCAN+rVV10 single point, 2 runs (9 atoms): 20 s (54 k-points, spin-polarised) and 29 s (225 k-points, light settings) on 4 vCPUs (Intel Xeon).", "r²SCAN+rVV10 single point, 2 runs (9 atoms, 225 k-points, spin-polarised, light settings): 7 to 8 s each on 16 vCPUs (Intel Xeon).", "r²SCAN+rVV10 relaxation, 2 runs (9 atoms): 8 s (480 k-points, 4 steps) and 19 s (225 k-points, 8 steps) on 16 vCPUs.", "r²SCAN+rVV10 single point with band energies, 4 runs (9 atoms, 288 k-points): from 4 s (bands at 10 k-points) to 38 s (bands at 1,215 k-points) on 16 vCPUs, summing to 55 s.", "r²SCAN+rVV10 single point with density of states (9 atoms, 108 k-points, 864-point k-mesh for the density of states): 8 s on 16 vCPUs (Intel Xeon).", "r²SCAN+rVV10+SOC single point with density of states (9 atoms, 108 k-points, 864-point k-mesh for the density of states): 24 s on 16 vCPUs (Intel Xeon).", "r²SCAN+rVV10+SOC single point with band energies (9 atoms, 108 k-points, bands at 11 k-points): 7 s on 16 vCPUs (AMD EPYC).", "Together these used 41 vCPU-minutes."]}}